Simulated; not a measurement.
{"formula": "Li4Ca5Pt4", "space_group": "I4/m", "property": "electric field gradients and quadrupole couplings", "method": {"name": "r²SCAN", "program": "dft", "known_error": "These runs use's own PAW data, which differ from the ground state's."}, "notes": ["The gradients are for atoms at rest. Vzz is the tensor's principal value of largest size. A coupling is the size of eQVzz/h, for the isotope's tabulated quadrupole moment Q (Stone, IAEA, INDC(NDS)-0833, 2021). A site's number counts its element's sites in the structure's order.", "Spin–orbit coupling is left out, which can move the gradients at and beside Pt. In our tests it moved some heavy elements' by next to nothing, and Bi's in Bi₂Se₃ by over half.", "We haven't compared a gradient at Pt with measurement, so the known error doesn't cover it."], "caution": "Some of these results are doubtful; see the notes after them.", "structure": {"cell": {"a": 11.45, "c": 4.203}, "sites": [["Li", "8h", 0.1056, 0.422, 0], ["Ca", "2a", 0, 0, 0], ["Ca", "8h", 0.2899, 0.6285, 0], ["Pt", "8h", 0.0606, 0.7484, 0]], "relaxed_in": "r²SCAN", "starting_structure": "a calculated one from the Alexandria database"}, "values": {"sites": {"Li": {"Vzz_1e21_V_per_m2": 0.11, "asymmetry": 0.27, "isotope": "7Li", "quadrupole_coupling_size_MHz": 0.111, "highest_NQR_line_MHz": 0.056}, "Ca1": {"Vzz_1e21_V_per_m2": 3.36, "asymmetry": 0.0, "isotope": "43Ca", "quadrupole_coupling_size_MHz": 3.31, "highest_NQR_line_MHz": 0.709}, "Ca2": {"Vzz_1e21_V_per_m2": 0.98, "asymmetry": 0.09, "isotope": "43Ca", "quadrupole_coupling_size_MHz": 0.972, "highest_NQR_line_MHz": 0.208}, "Pt": {"Vzz_1e21_V_per_m2": 5.95, "asymmetry": 0.53, "Vzz_axis": "at right angles to c (towards a neighbouring Ca)"}}}, "ground_state": {"method": "r²SCAN", "program": "dft", "energy_above_hull_meV_per_atom": 19, "magnetic_order": "none"}, "notes_on_the_results": {"notes": ["By Löwdin's projections in the DFT code, Pt's d orbitals hold 9.34 electrons, and dxy + dx²−y² − (dxz + dyz)/2 − dz² is +0.02, with z along the axis of Vzz. These counts move charge from anions to cations, so they compare only between sites with like neighbours, and to about 0.03 electron. A positive imbalance makes Vzz more positive, but uneven p orbitals, which aren't counted, often outweigh it.", "The gradient at Pt is what is left of large parts that cancel.", "At Li, Ca1 and Ca2, a coarser mesh of k-points may change the gradient by up to a quarter, or by 0.04 × 10²¹ V/m² where it is small."]}, "run_times": {"this_property": ["r²SCAN single point with electric field gradients (13 atoms, 640 k-points): 1.7 min on 4 vCPUs (Intel Xeon).", "r²SCAN single point with electric field gradients on a coarser k-mesh as a check (13 atoms, 324 k-points): 51 s on 4 vCPUs (Intel Xeon).", "r²SCAN single point (13 atoms, 324 k-points): 12 s on 16 vCPUs (Intel Xeon).", "Together these used 13 vCPU-minutes."]}}